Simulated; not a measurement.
{"material": "amorphous Hf₀.₆Sc₀.₄O₁.₈ on InP", "family": "amorphous insulators on silicon, germanium and other cubic channels", "design": {"channel": "InP", "host": "Hf", "guest": "Sc", "share": 0.4, "nitrogen": 0}, "what": "one periodic stack of amorphous Hf₀.₆Sc₀.₄O₁.₈ and InP(001), with two interfaces", "formula": "Hf30In48Sc20O102P40", "method": "A stack is periodic, with two abrupt interfaces on InP(001), and has no native oxide, interlayer, hydrogen or fixed charge. Both of the channel's faces end in In. The insulator has just enough extra anions to take the electrons of the faces' cut bonds. The insulator was melted and quenched between the faces by the learned potential PET-MAD, with every mass set to 25 u, under restraints that keep the channel whole, its back bonds free of anions, the anions apart and the film unpolarised. Then r²SCAN relaxed it for up to about eight steps at one k-point, with the channel's inner planes held, and lined up the two sides by the potentials at their atoms. The insulator's edges are medians over 6 cells of the glass alone, which PET-MAD quenched and r²SCAN relaxed. They are from PBE0 with 1/ε∞ of exact exchange, in one snapshot of PET-MAD's zero-point and 300 K vibrations. The channel's edges are HSE06's at r²SCAN's lattice, with the valence edge raised as spin–orbit coupling raises r²SCAN's. The code is our DFT code, but for the channel's lattice and spin–orbit shift and the glass's ε∞, which are VASP's.", "check_against_measurements": {"summary": "This method failed its check, against internal photoemission from one group on 12 channels and photoemission from seven groups on silicon. Between channels, a change in the insulator's conduction edge over the channel's valence edge was 0.68 eV off (root mean square), where 0.5 was allowed and predicting no change gives 0.70. A change of insulator was 0.69 eV off for electrons, against 0.64, and 0.87 for holes, against 0.92. Without silica, both were about twice as far off as predicting no change. Against internal photoemission, the conduction edges of insulators other than silica lay 0.5 eV too low on silicon, on average, and 0.5 eV too high on germanium. Barriers for holes were 0.7 eV too high on average, and Al₂O₃'s and HfO₂'s on silicon 0.9 to 2.3 eV too high. Nine of the alloy channels weren't compared, SiGe among them. The channel's gap, which the barrier for electrons subtracts, is unchecked, as are the density, the permittivity and the bonds.", "properties": {}}, "caveats": ["The potential feels no long-range field, and it sets where the ions near the interface end up, and so the interface's dipole. Melting eight pairs again in r²SCAN moved their mean barriers by up to 0.7 eV, and the standard errors leave that out.", "A stack has a gap if r²SCAN gives it over 0.3 eV at its one k-point. The others are averaged in, and the mean is unsound if they are the majority.", "By our own rule, a cell is partly crystallised if its cations' strongest Bragg peak is over half a perfect crystal's. Glassy ones have 0.15 to 0.4 of it, and some lie between.", "The hybrid's gaps of these glasses can miss those of real films by about 2 eV either way. Silica's is 9.9 eV against a measured 8.9 (Afanas'ev and Stesmans, 2000)."], "this_stack": {"electron_barrier_ev": 2.835, "hole_barrier_ev": 1.908, "r2scan_gap_at_one_k_point_ev": 1.737}, "mean_of_all_stacks": {"electron_barrier_ev": 2.639, "hole_barrier_ev": 2.106, "percent_with_a_gap": 100.0}, "partly_crystallised": false, "strongest_bragg_peak_of_the_cations": 0.194, "mean_atom_of_the_channel_faces": {"bonds_to_insulator_anions": 2.375, "bonds_to_insulator_cations": 0.25, "bonds_along_the_face": 0.0, "share_with_under_four_bonds": 0.0}, "largest_force_left_ev_angstrom": 0.099, "quench_ps": 13.8, "structure_from_learned_potential": {"lattice_angstrom": [[11.81, 0.0, 0.0], [0.0, 11.81, 0.0], [0.0, 0.0, 32.277]], "sites_fractional": [["In", 0.9545, 0.9828, 0.4705], ["In", 0.2529, 0.2582, 0.4554], ["In", 0.9958, 0.5098, 0.4734], ["In", 0.2263, 0.7757, 0.4592], ["In", 0.4505, 0.9989, 0.4686], ["In", 0.7688, 0.2672, 0.4468], ["In", 0.4887, 0.4788, 0.4574], ["In", 0.7407, 0.7564, 0.4509], ["P", 0.1197, 0.3884, 0.416], ["P", 0.3675, 0.1222, 0.4109], ["P", 0.1042, 0.8871, 0.411], ["P", 0.3677, 0.6303, 0.4204], ["P", 0.6251, 0.3803, 0.4069], ["P", 0.8776, 0.113, 0.411], ["P", 0.5996, 0.8864, 0.4171], ["P", 0.8769, 0.6218, 0.4157], ["In", 0.0048, 0.2515, 0.3681], ["In", 0.2426, 0.9953, 0.3656], ["In", 0.9986, 0.7478, 0.3665], ["In", 0.2498, 0.5021, 0.3683], ["In", 0.498, 0.2463, 0.3654], ["In", 0.7421, 0.9959, 0.3671], ["In", 0.4939, 0.7479, 0.3686], ["In", 0.7549, 0.5057, 0.3649], ["P", 0.125, 0.125, 0.3202], ["P", 0.375, 0.375, 0.3202], ["P", 0.125, 0.625, 0.3202], ["P", 0.375, 0.875, 0.3202], ["P", 0.625, 0.125, 0.3202], ["P", 0.875, 0.375, 0.3202], ["P", 0.625, 0.625, 0.3202], ["P", 0.875, 0.875, 0.3202], ["In", 0.0, 0.0, 0.2744], ["In", 0.25, 0.25, 0.2744], ["In", 0.0, 0.5, 0.2744], ["In", 0.25, 0.75, 0.2744], ["In", 0.5, 0.0, 0.2744], ["In", 0.75, 0.25, 0.2744], ["In", 0.5, 0.5, 0.2744], ["In", 0.75, 0.75, 0.2744], ["P", 0.125, 0.375, 0.2287], ["P", 0.375, 0.125, 0.2287], ["P", 0.125, 0.875, 0.2287], ["P", 0.375, 0.625, 0.2287], ["P", 0.625, 0.375, 0.2287], ["P", 0.875, 0.125, 0.2287], ["P", 0.625, 0.875, 0.2287], ["P", 0.875, 0.625, 0.2287], ["In", 0.0, 0.25, 0.1829], ["In", 0.25, 0.0, 0.1829], ["In", 0.0, 0.75, 0.1829], ["In", 0.25, 0.5, 0.1829], ["In", 0.5, 0.25, 0.1829], ["In", 0.75, 0.0, 0.1829], ["In", 0.5, 0.75, 0.1829], ["In", 0.75, 0.5, 0.1829], ["P", 0.125, 0.125, 0.1372], ["P", 0.375, 0.375, 0.1372], ["P", 0.125, 0.625, 0.1372], ["P", 0.375, 0.875, 0.1372], ["P", 0.625, 0.125, 0.1372], ["P", 0.875, 0.375, 0.1372], ["P", 0.625, 0.625, 0.1372], ["P", 0.875, 0.875, 0.1372], ["In", 0.0052, 0.9969, 0.0924], ["In", 0.2571, 0.2386, 0.0904], ["In", 0.0027, 0.4964, 0.0919], ["In", 0.2557, 0.7466, 0.0924], ["In", 0.5048, 0.9952, 0.0891], ["In", 0.7528, 0.2503, 0.0906], ["In", 0.5094, 0.4946, 0.0912], ["In", 0.748, 0.7506, 0.0926], ["P", 0.1202, 0.3593, 0.0463], ["P", 0.3804, 0.1135, 0.0393], ["P", 0.1365, 0.8755, 0.0483], ["P", 0.3897, 0.6273, 0.0471], ["P", 0.6393, 0.379, 0.0405], ["P", 0.885, 0.1272, 0.0467], ["P", 0.6322, 0.8704, 0.0432], ["P", 0.8769, 0.6273, 0.0488], ["In", 0.0222, 0.2146, 0.9939], ["In", 0.2553, 0.9742, 0.9905], ["In", 0.994, 0.7637, 0.0064], ["In", 0.2706, 0.4771, 0.0151], ["In", 0.498, 0.2608, 0.9999], ["In", 0.7826, 0.9882, 0.0014], ["In", 0.5142, 0.7391, 0.9931], ["In", 0.751, 0.5266, 0.9959], ["O", 0.5152, 0.9196, 0.6918], ["O", 0.8495, 0.5764, 0.6522], ["O", 0.5289, 0.4233, 0.9055], ["O", 0.4749, 0.865, 0.5989], ["Hf", 0.5781, 0.3166, 0.6188], ["Hf", 0.0165, 0.9798, 0.9276], ["Hf", 0.6723, 0.5637, 0.6444], ["Sc", 0.0572, 0.2648, 0.6251], ["O", 0.8201, 0.8788, 0.4899], ["O", 0.9193, 0.8981, 0.9749], ["O", 0.9142, 0.3291, 0.4762], ["O", 0.674, 0.5973, 0.7112], ["O", 0.5673, 0.3041, 0.8395], ["O", 0.7658, 0.135, 0.8761], ["O", 0.2569, 0.7316, 0.6516], ["Hf", 0.6369, 0.4389, 0.7316], ["O", 0.148, 0.109, 0.9683], ["Hf", 0.3677, 0.4631, 0.9216], ["O", 0.9036, 0.1118, 0.5188], ["O", 0.3055, 0.9032, 0.7605], ["O", 0.0556, 0.9453, 0.7199], ["Hf", 0.1436, 0.9069, 0.7782], ["O", 0.4553, 0.0602, 0.8069], ["O", 0.7432, 0.0553, 0.7068], ["Sc", 0.7378, 0.1125, 0.5362], ["O", 0.9572, 0.2972, 0.5752], ["O", 0.7055, 0.171, 0.782], ["O", 0.1374, 0.5666, 0.8081], ["Sc", 0.05, 0.6251, 0.7578], ["O", 0.9162, 0.796, 0.56], ["O", 0.673, 0.4412, 0.5958], ["O", 0.5896, 0.4418, 0.5095], ["O", 0.5794, 0.4314, 0.669], ["O", 0.6463, 0.6451, 0.9652], ["Sc", 0.7098, 0.5399, 0.54], ["O", 0.6909, 0.7971, 0.8909], ["O", 0.7453, 0.6495, 0.5867], ["Hf", 0.8821, 0.7249, 0.6187], ["Sc", 0.168, 0.6015, 0.6233], ["O", 0.9039, 0.446, 0.8201], ["O", 0.1258, 0.3135, 0.8088], ["O", 0.5598, 0.9796, 0.8801], ["O", 0.2055, 0.7219, 0.8821], ["O", 0.0078, 0.328, 0.9437], ["Hf", 0.1271, 0.8093, 0.6827], ["Sc", 0.0669, 0.6581, 0.8538], ["Hf", 0.5102, 0.035, 0.5808], ["O", 0.7016, 0.5369, 0.8698], ["O", 0.5401, 0.1898, 0.9425], ["Hf", 0.7996, 0.573, 0.817], ["O", 0.6224, 0.0099, 0.6267], ["Sc", 0.7278, 0.7384, 0.7449], ["O", 0.3892, 0.3865, 0.9786], ["Hf", 0.8227, 0.1021, 0.8167], ["O", 0.1527, 0.1646, 0.4995], ["O", 0.226, 0.5369, 0.956], ["O", 0.1538, 0.0864, 0.7685], ["Sc", 0.582, 0.0889, 0.6789], ["O", 0.4121, 0.8427, 0.8476], ["O", 0.3438, 0.0464, 0.9156], ["O", 0.5279, 0.6595, 0.8415], ["Hf", 0.2337, 0.7213, 0.942], ["Hf", 0.5507, 0.4844, 0.8447], ["Hf", 0.8815, 0.84, 0.8218], ["O", 0.0254, 0.4583, 0.7366], ["Hf", 0.6064, 0.8438, 0.6451], ["O", 0.154, 0.8838, 0.9443], ["O", 0.9387, 0.0884, 0.6769], ["O", 0.7568, 0.8467, 0.609], ["O", 0.9352, 0.3132, 0.6662], ["Hf", 0.0819, 0.7661, 0.5452], ["O", 0.465, 0.108, 0.5211], ["O", 0.1467, 0.7573, 0.7397], ["Sc", 0.9843, 0.4692, 0.5683], ["Hf", 0.2735, 0.1011, 0.6318], ["O", 0.6254, 0.1918, 0.5743], ["O", 0.563, 0.6828, 0.6398], ["O", 0.1709, 0.191, 0.6733], ["O", 0.398, 0.3335, 0.4818], ["O", 0.9147, 0.9115, 0.8853], ["Sc", 0.0352, 0.5044, 0.9412], ["O", 0.9057, 0.1092, 0.9461], ["O", 0.0792, 0.9142, 0.5081], ["O", 0.8505, 0.8667, 0.7564], ["O", 0.6535, 0.5043, 0.7917], ["O", 0.6692, 0.9867, 0.9536], ["O", 0.4441, 0.144, 0.6341], ["O", 0.872, 0.5221, 0.5261], ["Sc", 0.1068, 0.1292, 0.8277], ["Sc", 0.9771, 0.481, 0.6767], ["Sc", 0.7408, 0.9631, 0.8971], ["O", 0.7406, 0.8163, 0.6877], ["Sc", 0.2022, 0.0155, 0.534], ["O", 0.0732, 0.6731, 0.9605], ["O", 0.1929, 0.9586, 0.8356], ["O", 0.3652, 0.5006, 0.8526], ["Hf", 0.3494, 0.0066, 0.852], ["O", 0.2567, 0.3481, 0.9011], ["O", 0.7435, 0.9509, 0.831], ["Sc", 0.5101, 0.023, 0.9342], ["O", 0.0829, 0.5068, 0.8841], ["O", 0.6512, 0.9662, 0.5435], ["Sc", 0.2254, 0.1805, 0.9112], ["O", 0.3678, 0.8311, 0.9708], ["O", 0.1595, 0.1569, 0.5911], ["O", 0.3861, 0.6412, 0.92], ["O", 0.9656, 0.8306, 0.6592], ["O", 0.8929, 0.6777, 0.8596], ["Hf", 0.0097, 0.2502, 0.518], ["O", 0.5003, 0.1135, 0.7331], ["O", 0.3117, 0.9108, 0.4946], ["O", 0.0742, 0.6322, 0.6768], ["O", 0.9364, 0.2232, 0.8362], ["O", 0.1582, 0.8935, 0.5778], ["O", 0.5149, 0.3445, 0.7558], ["Hf", 0.8638, 0.9342, 0.7002], ["O", 0.573, 0.8452, 0.7744], ["Hf", 0.5444, 0.2043, 0.7866], ["O", 0.2356, 0.9463, 0.6546], ["O", 0.6757, 0.2291, 0.6622], ["O", 0.8668, 0.5566, 0.9476], ["O", 0.6811, 0.6955, 0.5095], ["Hf", 0.9805, 0.3478, 0.7816], ["O", 0.9643, 0.0019, 0.8084], ["Sc", 0.6295, 0.2748, 0.8985], ["O", 0.7324, 0.7392, 0.81], ["O", 0.7744, 0.3256, 0.9185], ["O", 0.8784, 0.6372, 0.7644], ["Hf", 0.0722, 0.1175, 0.7161], ["Hf", 0.5904, 0.8261, 0.838], ["Hf", 0.9037, 0.2339, 0.9021], ["O", 0.6668, 0.209, 0.4946], ["O", 0.0689, 0.1201, 0.8916], ["O", 0.0425, 0.7819, 0.8085], ["Hf", 0.5183, 0.2799, 0.5236], ["O", 0.1052, 0.6735, 0.4935], ["O", 0.781, 0.3577, 0.7302], ["Sc", 0.1962, 0.4313, 0.845], ["Sc", 0.3672, 0.682, 0.8595], ["Hf", 0.4605, 0.9513, 0.7505], ["O", 0.08, 0.4167, 0.5231], ["O", 0.9472, 0.2022, 0.748], ["Hf", 0.303, 0.8355, 0.6043], ["O", 0.0912, 0.4388, 0.6257], ["O", 0.333, 0.0122, 0.5803], ["O", 0.2351, 0.6954, 0.5741], ["O", 0.4564, 0.3319, 0.5768], ["Sc", 0.7544, 0.6496, 0.9108], ["Hf", 0.749, 0.82, 0.5454], ["O", 0.2641, 0.16, 0.8519], ["O", 0.024, 0.6382, 0.5908], ["Hf", 0.8185, 0.215, 0.6967]]}, "structure_after_r2scan": {"lattice_angstrom": [[11.81, 0.0, 0.0], [0.0, 11.81, 0.0], [0.0, 0.0, 32.277]], "sites_fractional": [["In", 0.9535, 0.985, 0.4697], ["In", 0.2525, 0.2578, 0.4543], ["In", 0.996, 0.5077, 0.4721], ["In", 0.2246, 0.777, 0.4583], ["In", 0.4542, 0.9989, 0.4677], ["In", 0.7691, 0.2693, 0.4463], ["In", 0.4873, 0.4789, 0.4565], ["In", 0.7421, 0.7571, 0.4501], ["P", 0.1201, 0.3893, 0.4152], ["P", 0.3686, 0.1224, 0.4104], ["P", 0.1038, 0.889, 0.4099], ["P", 0.3676, 0.6314, 0.4201], ["P", 0.6248, 0.3824, 0.4063], ["P", 0.8772, 0.1148, 0.4105], ["P", 0.6009, 0.8869, 0.4164], ["P", 0.878, 0.6225, 0.4153], ["In", 0.005, 0.2517, 0.3681], ["In", 0.2435, 0.9956, 0.3655], ["In", 0.9994, 0.7482, 0.3663], ["In", 0.2508, 0.5027, 0.3682], ["In", 0.4988, 0.2466, 0.3656], ["In", 0.743, 0.9964, 0.367], ["In", 0.4945, 0.7478, 0.3685], ["In", 0.7559, 0.5067, 0.3648], ["P", 0.125, 0.125, 0.3202], ["P", 0.375, 0.375, 0.3202], ["P", 0.125, 0.625, 0.3202], ["P", 0.375, 0.875, 0.3202], ["P", 0.625, 0.125, 0.3202], ["P", 0.875, 0.375, 0.3202], ["P", 0.625, 0.625, 0.3202], ["P", 0.875, 0.875, 0.3202], ["In", 0.0, 0.0, 0.2744], ["In", 0.25, 0.25, 0.2744], ["In", 0.0, 0.5, 0.2744], ["In", 0.25, 0.75, 0.2744], ["In", 0.5, 0.0, 0.2744], ["In", 0.75, 0.25, 0.2744], ["In", 0.5, 0.5, 0.2744], ["In", 0.75, 0.75, 0.2744], ["P", 0.125, 0.375, 0.2287], ["P", 0.375, 0.125, 0.2287], ["P", 0.125, 0.875, 0.2287], ["P", 0.375, 0.625, 0.2287], ["P", 0.625, 0.375, 0.2287], ["P", 0.875, 0.125, 0.2287], ["P", 0.625, 0.875, 0.2287], ["P", 0.875, 0.625, 0.2287], ["In", 0.0, 0.25, 0.1829], ["In", 0.25, 0.0, 0.1829], ["In", 0.0, 0.75, 0.1829], ["In", 0.25, 0.5, 0.1829], ["In", 0.5, 0.25, 0.1829], ["In", 0.75, 0.0, 0.1829], ["In", 0.5, 0.75, 0.1829], ["In", 0.75, 0.5, 0.1829], ["P", 0.125, 0.125, 0.1372], ["P", 0.375, 0.375, 0.1372], ["P", 0.125, 0.625, 0.1372], ["P", 0.375, 0.875, 0.1372], ["P", 0.625, 0.125, 0.1372], ["P", 0.875, 0.375, 0.1372], ["P", 0.625, 0.625, 0.1372], ["P", 0.875, 0.875, 0.1372], ["In", 0.0036, 0.9981, 0.0918], ["In", 0.2544, 0.2407, 0.0897], ["In", 0.0007, 0.498, 0.0917], ["In", 0.2525, 0.75, 0.0918], ["In", 0.5024, 0.9968, 0.0887], ["In", 0.7503, 0.2525, 0.0908], ["In", 0.5074, 0.4964, 0.091], ["In", 0.746, 0.7519, 0.092], ["P", 0.1152, 0.3603, 0.0454], ["P", 0.3766, 0.115, 0.0382], ["P", 0.135, 0.8792, 0.0464], ["P", 0.3867, 0.6291, 0.0467], ["P", 0.6374, 0.3821, 0.04], ["P", 0.8787, 0.1273, 0.0465], ["P", 0.6252, 0.8681, 0.0422], ["P", 0.8747, 0.6281, 0.0478], ["In", 0.0107, 0.2182, 0.9932], ["In", 0.2501, 0.9804, 0.9868], ["In", 0.9894, 0.7675, 0.0055], ["In", 0.2653, 0.4804, 0.0148], ["In", 0.4937, 0.2659, 0.9999], ["In", 0.773, 0.9892, 0.0014], ["In", 0.5052, 0.7382, 0.9908], ["In", 0.746, 0.5307, 0.9947], ["O", 0.5118, 0.9213, 0.6906], ["O", 0.8474, 0.5782, 0.6511], ["O", 0.5201, 0.4257, 0.9045], ["O", 0.4717, 0.8685, 0.5981], ["Hf", 0.5764, 0.3191, 0.6175], ["Hf", 0.005, 0.9835, 0.9278], ["Hf", 0.671, 0.5649, 0.6433], ["Sc", 0.0554, 0.2698, 0.6246], ["O", 0.8194, 0.88, 0.4889], ["O", 0.9104, 0.901, 0.9745], ["O", 0.9174, 0.3269, 0.4749], ["O", 0.6679, 0.6002, 0.7096], ["O", 0.558, 0.3071, 0.8379], ["O", 0.7551, 0.1377, 0.8757], ["O", 0.2531, 0.7354, 0.6505], ["Hf", 0.6303, 0.4422, 0.7307], ["O", 0.1354, 0.1124, 0.9673], ["Hf", 0.3598, 0.4663, 0.9217], ["O", 0.9037, 0.1125, 0.5178], ["O", 0.2936, 0.9068, 0.7527], ["O", 0.05, 0.9479, 0.719], ["Hf", 0.1382, 0.9092, 0.7772], ["O", 0.4449, 0.0616, 0.8053], ["O", 0.7405, 0.0591, 0.7059], ["Sc", 0.7372, 0.1125, 0.5354], ["O", 0.9554, 0.2997, 0.5744], ["O", 0.6972, 0.1746, 0.7813], ["O", 0.1313, 0.5726, 0.8101], ["Sc", 0.0402, 0.6293, 0.7613], ["O", 0.9154, 0.7995, 0.559], ["O", 0.6719, 0.4425, 0.5944], ["O", 0.5899, 0.4415, 0.5079], ["O", 0.5746, 0.4337, 0.6673], ["O", 0.6408, 0.6481, 0.9637], ["Sc", 0.7097, 0.5407, 0.5385], ["O", 0.677, 0.801, 0.8894], ["O", 0.7486, 0.6493, 0.5847], ["Hf", 0.8829, 0.7257, 0.6175], ["Sc", 0.1674, 0.6038, 0.6218], ["O", 0.899, 0.454, 0.8184], ["O", 0.1193, 0.3159, 0.8094], ["O", 0.5387, 0.9886, 0.8805], ["O", 0.1986, 0.7255, 0.8819], ["O", 0.9995, 0.3301, 0.9421], ["Hf", 0.1229, 0.8104, 0.6822], ["Sc", 0.057, 0.6636, 0.8557], ["Hf", 0.5078, 0.0373, 0.5801], ["O", 0.6916, 0.5421, 0.8691], ["O", 0.5335, 0.1953, 0.9423], ["Hf", 0.7893, 0.5763, 0.8166], ["O", 0.6216, 0.0112, 0.6256], ["Sc", 0.7198, 0.7423, 0.7439], ["O", 0.3838, 0.3901, 0.9781], ["Hf", 0.8126, 0.1054, 0.8166], ["O", 0.1522, 0.1637, 0.4979], ["O", 0.2184, 0.5414, 0.9562], ["O", 0.1452, 0.0889, 0.7682], ["Sc", 0.5802, 0.0905, 0.6781], ["O", 0.4024, 0.8443, 0.8445], ["O", 0.3323, 0.0502, 0.9194], ["O", 0.5172, 0.6613, 0.8391], ["Hf", 0.2258, 0.7254, 0.9418], ["Hf", 0.5418, 0.4872, 0.8443], ["Hf", 0.8721, 0.8441, 0.821], ["O", 0.0204, 0.464, 0.7372], ["Hf", 0.6038, 0.8459, 0.644], ["O", 0.1433, 0.8875, 0.943], ["O", 0.9353, 0.0913, 0.6756], ["O", 0.7541, 0.8448, 0.6079], ["O", 0.9324, 0.3181, 0.6652], ["Hf", 0.0804, 0.7676, 0.5437], ["O", 0.4642, 0.1091, 0.5197], ["O", 0.1352, 0.7562, 0.7392], ["Sc", 0.9834, 0.471, 0.567], ["Hf", 0.2696, 0.1046, 0.6297], ["O", 0.6237, 0.1938, 0.5728], ["O", 0.5635, 0.6842, 0.6364], ["O", 0.1674, 0.1917, 0.6721], ["O", 0.3985, 0.3332, 0.48], ["O", 0.9012, 0.9168, 0.8852], ["Sc", 0.0273, 0.507, 0.9416], ["O", 0.8957, 0.1139, 0.9457], ["O", 0.0809, 0.9129, 0.505], ["O", 0.8439, 0.8697, 0.7557], ["O", 0.645, 0.5059, 0.7908], ["O", 0.6601, 0.9885, 0.953], ["O", 0.4421, 0.1451, 0.6323], ["O", 0.8716, 0.5214, 0.524], ["Sc", 0.1034, 0.1308, 0.8277], ["Sc", 0.9754, 0.4854, 0.6767], ["Sc", 0.7282, 0.9664, 0.8962], ["O", 0.7363, 0.8208, 0.6869], ["Sc", 0.2042, 0.014, 0.5307], ["O", 0.0636, 0.6779, 0.9582], ["O", 0.1943, 0.9611, 0.8333], ["O", 0.356, 0.5041, 0.8526], ["Hf", 0.3494, 0.0105, 0.8541], ["O", 0.2469, 0.3523, 0.9013], ["O", 0.7305, 0.9542, 0.83], ["Sc", 0.5006, 0.0296, 0.9364], ["O", 0.0727, 0.5112, 0.8845], ["O", 0.6495, 0.9667, 0.5424], ["Sc", 0.2137, 0.1848, 0.9122], ["O", 0.3588, 0.8323, 0.9692], ["O", 0.1578, 0.1647, 0.5896], ["O", 0.3793, 0.6445, 0.9196], ["O", 0.9618, 0.8352, 0.6578], ["O", 0.8818, 0.683, 0.8591], ["Hf", 0.011, 0.2501, 0.518], ["O", 0.495, 0.1146, 0.7316], ["O", 0.3132, 0.9115, 0.4925], ["O", 0.0688, 0.6374, 0.6727], ["O", 0.9254, 0.2287, 0.835], ["O", 0.1564, 0.8967, 0.5751], ["O", 0.5083, 0.3445, 0.7531], ["Hf", 0.8604, 0.9368, 0.6996], ["O", 0.5635, 0.8472, 0.7725], ["Hf", 0.5355, 0.2066, 0.7852], ["O", 0.2301, 0.95, 0.6521], ["O", 0.6738, 0.2306, 0.6603], ["O", 0.8597, 0.5597, 0.9459], ["O", 0.6811, 0.6954, 0.5078], ["Hf", 0.975, 0.3502, 0.7818], ["O", 0.9538, 0.0054, 0.8085], ["Sc", 0.6205, 0.2775, 0.8975], ["O", 0.7226, 0.7424, 0.8088], ["O", 0.7659, 0.3306, 0.9167], ["O", 0.8676, 0.6417, 0.764], ["Hf", 0.0678, 0.1199, 0.7149], ["Hf", 0.5798, 0.8265, 0.8359], ["Hf", 0.8942, 0.2375, 0.9013], ["O", 0.667, 0.2083, 0.4934], ["O", 0.0591, 0.1215, 0.8903], ["O", 0.0337, 0.7847, 0.8086], ["Hf", 0.5183, 0.2807, 0.5223], ["O", 0.1046, 0.6747, 0.4919], ["O", 0.7735, 0.3612, 0.7283], ["Sc", 0.1872, 0.4357, 0.8458], ["Sc", 0.3573, 0.6841, 0.8586], ["Hf", 0.4515, 0.9539, 0.7486], ["O", 0.0801, 0.4167, 0.522], ["O", 0.9438, 0.2081, 0.746], ["Hf", 0.299, 0.8396, 0.6033], ["O", 0.0884, 0.4424, 0.6249], ["O", 0.33, 0.0154, 0.5786], ["O", 0.2335, 0.6994, 0.5727], ["O", 0.4552, 0.3348, 0.5752], ["Sc", 0.7476, 0.6549, 0.9099], ["Hf", 0.7483, 0.8197, 0.5445], ["O", 0.2596, 0.1607, 0.8534], ["O", 0.0232, 0.6395, 0.5883], ["Hf", 0.8157, 0.2189, 0.6956]]}, "definitions": "The barrier for holes is the channel's valence edge less the insulator's, and that for electrons is the insulator's conduction edge less the channel's. By our own rule, the glass's valence edge passes over one filled level for every 20 anions, which in oxides usually puts it 0.2 to 0.7 eV under the highest, and with nitrogen can put it further. Its conduction edge passes over up to as many empty levels that are spread over fewer than ten atoms.", "run_times": ["r²SCAN and HSE06 on the channel's crystal in our DFT code (8 atoms): 28 s on 16 vCPUs (AMD EPYC).", "melt, quench and vibrations of the glass with PET-MAD, 6 runs (98 atoms): 1,134 to 1,281 s each on 4 vCPUs (Intel Xeon).", "r²SCAN relaxation of the glass in our DFT code, 6 runs (98 atoms): 154 to 332 s each on 16 vCPUs (AMD EPYC, Intel Xeon).", "levels of the glass in our DFT code, once with HSE06 and twice with dielectric-dependent PBE0, 6 runs (98 atoms): 350 to 711 s each on 16 vCPUs (AMD EPYC, Intel Xeon).", "melt and quench of the insulator on the channel with PET-MAD, 10 runs (240 atoms): 952 to 1,344 s each on 16 vCPUs (AMD EPYC, Intel Xeon).", "r²SCAN relaxation of the stack in our DFT code, 10 runs (240 atoms): 275 to 508 s each on 16 vCPUs (AMD EPYC, Intel Xeon)."]}